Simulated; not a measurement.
{"formula": "K3Ge(OH)S3·H2O", "space_group": "P-1", "property": "point defect", "of": {"defect": "O vacancy", "site": ["O", "2i", 0.4577, 0.5071, 0.2101]}, "method": {"name": "HSE06 supercell at one k-point, with the atoms held where r²SCAN left them after a search in PBEsol, and corrected for its size", "program": "VASP 6.6.1, with our DFT code for the band gap and the permittivities, and pydefect 0.10.1 for the correction", "known_error": "Seven anion vacancies' levels were 0.5 eV from measured ones on average."}, "notes": ["Only the nearest neighbours are listed, so longer bonds may be left out.", "The remaining notes are on the crystal's structure and ground state.", "The gap in r²SCAN is typically 20 to 30% too narrow, by our tests."], "caution": "Some of these results are doubtful; see the notes after them.", "values": {"host_band_gap_eV": 4.28, "stable_charges": [2, 0], "further_charges_may_be_stable": true, "transition_levels": [{"charges": "+2/0", "above_valence_band_eV": 1.28, "below_conduction_band_eV": 2.99}]}, "structure": {"cell": {"a": 6.683, "b": 7.471, "c": 10.013, "alpha": 87.54, "beta": 82.14, "gamma": 69.63}, "sites": [["K", "2i", 0.1111, 0.3785, 0.2272], ["K", "2i", 0.2524, 0.7367, 0.4432], ["K", "2i", 0.2597, 0.8573, 0.0594], ["Ge", "2i", 0.3062, 0.1111, 0.7253], ["O", "2i", 0.3997, 0.0032, 0.2915], ["O", "2i", 0.4577, 0.5071, 0.2101], ["H", "2i", 0.3556, 0.0796, 0.3751], ["H", "2i", 0.4365, 0.4328, 0.8279], ["H", "2i", 0.4462, 0.6199, 0.7652], ["S", "2i", 0.1645, 0.8863, 0.7432], ["S", "2i", 0.2293, 0.2967, 0.5506], ["S", "2i", 0.2292, 0.271, 0.9148]], "relaxed_in": "r²SCAN", "starting_structure": "a calculated one from the Materials Project"}, "ground_state": {"method": "r²SCAN", "program": "our DFT code", "energy_above_hull_meV_per_atom": 0, "magnetic_order": "none"}, "notes_on_the_results": {"notes": ["Charges from +2 to 0 were calculated, in a supercell of 72 atoms whose images lie 11.6 Å apart. There, at one mean-value k-point, away from Γ, VASP relaxed eight defect structures with PBEsol, and then, with r²SCAN, the best at each charge that the defect held. A relaxation stops, often at its first step in the second functional, once it is predicted to gain under 4 meV more in the first or 8 meV in the second, and that gain is counted. One that runs out of steps may have up to 50 meV left. The size correction (after Kumagai and Oba) uses a static permittivity of 6.3 to 11.6 by axis. Of two sites it is on the one that is lowest at a charge of +2, by 0.03 eV in PBEsol. Its other charges were started only there, and on another site its levels may differ.", "VASP then ran HSE06 on three of the defect's structures and on the perfect cell, with the atoms held. Those are the states that were stable in r²SCAN or might become so, and the hybrid hasn't tested any other charge. The valence-band top is the perfect cell's highest level, moved by r²SCAN's step from its k-point to the true top, and the gap of 4.3 eV is HSE06's by our DFT code.", "As the Fermi level rises through the gap, the defect's charge goes from +2 to 0. (+2/0) lies 1.28 eV above the valence-band top and 2.99 eV below the conduction-band bottom. It takes more than one electron at once (negative U), and there the charge +1 lies 0.98 eV higher. No negative state was found to be stable in the gap.", "Counting from the valence-band top, the study from r²SCAN's energies, in the same gap, has (+2/0) at 1.17 eV.", "At a charge of +2, one H atom nearby moves 1.0 Å away from the site, and then has 1 S at 1.35 Å, while one other H atom moves 0.7 Å away from the site. At a charge of 0, its 2 nearest H (at first 0.99 Å away) move about 0.55 Å inwards.", "No run was made at a negative charge, since the search stops where PBEsol shows no level of the defect's own for more electrons, so such a state isn't ruled out.", "The study in r²SCAN has these doubts, which the hybrid hasn't tested. With the Fermi level at the valence-band top, S on O's site and a distant vacancy of S together cost 0.6 eV less, so there this vacancy may turn into such a pair.", "HSE06 often makes so wide a gap too narrow, by a few tenths of an eV or, in the widest, by over 2 eV, so levels may lie further from one edge or both than is given, and one just inside the true gap may be missed."]}, "run_times": {"this_property": ["Our DFT code, r²SCAN single point (24 atoms, 24 k-points): 13 s on 4 vCPUs (Intel Xeon).", "Our DFT code, HSE06 single point (24 atoms, 12 k-points): 52 s on 16 vCPUs (AMD EPYC).", "Our DFT code, r²SCAN single point with band energies (24 atoms, 48 k-points, bands at 4 k-points): 10 s on 16 vCPUs (Intel Xeon).", "Our DFT code, r²SCAN DFPT Γ-point phonons, permittivity and Born charges with their ground state (24 atoms, 24 k-points, further k-points of its own for the field's response): 80 s on 16 vCPUs (Intel Xeon).", "pydefect, finite-size charge corrections, 9 runs: 2 to 3 s each on 4 vCPUs, summing to 24 s.", "Its runs, timed or not, include those on the perfect crystal, and the semilocal search for the defect's structures."]}}